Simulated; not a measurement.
{"formula": "(C6H8N4)Cl2", "space_group": "C2/m", "property": "relaxed structure and formation energy", "method": {"name": "r²SCAN+rVV10", "program": "dft", "known_error": "On molecular and organic crystals with hydrogen in our tests, none with a Hubbard U, it put 14 formation energies 0.1 eV per atom below their measured enthalpies, and made volumes 5% too small, on average. Its competing phases and elements may have used any of our builds. Put on one zero, their energies agreed within 0.13 meV per atom in nine of ten, but about one magnetic run in fifty ended in another state."}, "notes": ["The hull is built from a list of measured and predicted phases of these elements, in the same method. Most of those were relaxed by a learned potential and then loosely by DFT, which in a few left the potential's cell as it was.", "The formation energy leaves out zero-point energy, which matters with so much hydrogen, and in our tests those of compounds rich in N–H bonds lay 0.06 to 0.19 eV per atom below their measured enthalpies.", "The cohesive energy is relative to free atoms, and not to free molecules.", "An organic compound can lie far above the hull and still keep, since its bonds change only over high barriers.", "A label such as C1 counts that element's sites, in the structure's order.", "The formation energy is relative to graphite, H₂ molecules, N₂ molecules and Cl₂ molecules.", "Our list of phases has no other structure of this formula, so none was compared.", "In a crystal of molecules, the gap in r²SCAN+rVV10 was typically 35 to 45% narrower than by G₀W₀ in our tests."], "values": {"formation_energy_eV_per_atom": -0.244, "energy_above_hull_meV_per_atom": 184, "cohesive_energy_eV_per_atom": 4.58, "band_gap_eV": 2.9, "gap_is_direct": false, "least_direct_gap_eV": 2.96, "density_g_per_cm3": 1.57, "volume_Å3_per_atom": 10.98, "magnetic_order": "none", "dimensions_of_bonding": 0, "is_polar": false, "nearest_neighbours_Å": {"H–N": 1.04, "C–H": 1.08, "C–N": 1.34, "H–Cl": 2.04}, "neighbours": {"C1": "2 N at 1.34 Å and 1 C at 1.43 Å", "C2": "1 H at 1.08 Å, 1 C at 1.36 Å and 1 N at 1.37 Å (C–C–N 107°)", "H1": "1 C at 1.08 Å", "H2": "1 N at 1.04 Å, facing 1 Cl at 2.04 Å (N–H···Cl 166°)", "N": "1 H at 1.04 Å and 2 C at 1.34 and 1.37 Å (C–N–C 109°)", "Cl": "2 H at 2.04 Å (68° apart)"}, "lowest_mixture_of_other_formulas": [{"formula": "NH4Cl", "space_group": "P-43m", "share_of_atoms": 0.6, "formation_energy_eV_per_atom": -0.706, "structure_is_from": "the Materials Project"}, {"formula": "C", "share_of_atoms": 0.3}, {"formula": "N2", "space_group": "P4_2/mnm", "share_of_atoms": 0.1, "formation_energy_eV_per_atom": -0.047, "structure_is_from": "the Materials Project"}], "energy_above_that_mixture_meV_per_atom": 184}, "measured": ["Measured at an unlisted temperature: a = 9.500 Å, b = 10.031 Å, c = 4.910 Å and β = 97.40° (Bélanger and Beauchamp, Acta Crystallographica C, 1996; COD 2005472). The relaxed volume is 5.3% smaller. In the measured cell, the relaxed fractional coordinates put every atom but H within 0.13 Å of its measured place, and every H within 0.27 Å. A measured place of H is often rough, above all where it was found with X-rays, which hardly see H and put it too near the atom that it is bonded to.", "Measured: volume 11.60 Å³/atom (293 K, diffraction)."], "structure": {"cell": {"a": 9.283, "b": 10.131, "c": 4.745, "beta": 100.19}, "sites": [["C", "4g", 0, 0.0704, 0], ["C", "8j", 0.048, 0.2776, 0.9065], ["H", "8j", 0.097, 0.3575, 0.8059], ["H", "8j", 0.1481, 0.113, 0.7237], ["N", "8j", 0.0762, 0.1483, 0.8522], ["Cl", "4i", 0.2747, 0, 0.5098]], "relaxed_in": "r²SCAN+rVV10", "before_relaxation": {"source": "a measured one from the Crystallography Open Database", "space_group": "C2/m", "cell": {"a": 9.5, "b": 10.031, "c": 4.91, "beta": 97.4}, "sites": [["C", "4g", 0, 0.0719, 0], ["C", "8j", 0.0464, 0.2799, 0.9084], ["H", "8j", 0.085, 0.351, 0.818], ["H", "8j", 0.127, 0.124, 0.747], ["N", "8j", 0.0745, 0.1499, 0.8532], ["Cl", "4i", 0.2634, 0, 0.4938]]}}, "notes_on_the_results": {"notes": ["DFT reaches this structure both by itself and after a learned potential has taken the relaxation's first steps. No distortion of lower symmetry was looked for, except any that an order of spins or orbitals brings, so the crystal may be unstable against one.", "Its volume ends 5% smaller than in the measured structure from which it began. The calculation leaves out thermal and zero-point expansion.", "The strongest bonds, judged by their lengths, form separate C₆H₈N₄ groups and single Cl atoms, and the shortest contact between those is H–Cl at 2.04 Å. Between atoms other than H it is N–Cl at 3.06 Å.", "No moments survive from a start with parallel spins.", "The band gap is indirect, from the zone-boundary point k = (0, 1, 0) to the zone-boundary point k = (0, 0, 0.5). The least direct gap lies at the zone-boundary point k = (0, 0, 0.5). Here k is in the reciprocal axes of the conventional cell."]}, "run_times": {"relaxation_and_ground_state": ["r²SCAN+rVV10 single point, 2 runs (20 atoms, 40 k-points, spin-polarised): 6 to 7 s each on 16 vCPUs (AMD EPYC).", "r²SCAN+rVV10 relaxation, 5 runs (20 atoms): from 7 s (48 k-points, 2 steps) to 12 s (30 k-points, 9 steps) on 16 vCPUs (AMD EPYC), summing to 49 s.", "r²SCAN+rVV10 single point with band energies, 2 runs (20 atoms, 48 k-points): 6 s (bands at 37 k-points) and 12 s (bands at 85 k-points) on 16 vCPUs (AMD EPYC).", "Together these used 21 vCPU-minutes."]}}